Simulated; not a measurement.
{"formula": "Ag5(PO4)Te", "space_group": "P4/nmm", "property": "Seebeck coefficient against doping and temperature", "of": {"carriers": "holes"}, "method": {"name": "Boltzmann equation at a constant relaxation time, on r²SCAN's bands with spin–orbit coupling", "program": "The DFT code and BoltzTraP2 26.3.1", "known_error": "In our tests on 18 doped crystals with gaps under 1 eV in r²SCAN, it missed 76 measured coefficients by 24 μV/K in the median, and nine in ten by under 100."}, "notes": ["BoltzTraP2 interpolated the bands from 307 k-points that symmetry leaves distinct, and misses further points near the edges by about 2 meV.", "Each mass is that of one parabolic band with as many holes and the same conductivity or Seebeck coefficient. Those are of the holes alone, and count the undoped crystal's own among them.", "The values without an axis are for grains of all orientations side by side.", "While one sign of carrier conducts, the coefficient depends on how the relaxation time changes with energy, and not on its length. The second set of values has scattering in proportion to the density of states, which in doped crystals missed measurements by more, nearly always falling short, and sometimes had the wrong sign.", "Doping only moves the Fermi level in the static crystal's bands, which is crude at 10²¹ per cm³. Phonon drag and polarons are left out, and whether the crystal can be so doped or so heated isn't calculated.", "The remaining notes are on the crystal's structure and ground state.", "r²SCAN puts Cu's and Ag's filled d levels too high, so such a compound's gap is typically 0.8 to 1.5 eV too narrow, and can close."], "caution": "Some of these results are doubtful; see the notes after them.", "values": {"net_doping_per_cm3": [1e+18, 1e+19, 1e+20, 1e+21], "seebeck_coefficient_microvolt_per_K": {"300 K": [551, 354, 172, 65], "600 K": [651, 458, 266, 108], "900 K": [251, 497, 316, 135]}, "seebeck_coefficient_with_scattering_by_density_of_states_microvolt_per_K": {"300 K": [493, 298, 121, 17], "600 K": [537, 389, 199, 66], "900 K": [-340, 311, 257, 105]}, "seebeck_coefficient_by_axis_microvolt_per_K": {"a": {"300 K": [553, 356, 174, 68], "600 K": [656, 461, 269, 111], "900 K": [377, 506, 320, 138]}, "c": {"300 K": [534, 338, 156, 18], "600 K": [596, 418, 224, 48], "900 K": [-278, 382, 263, 77]}}, "conductivity_over_relaxation_time_1e18_per_ohm_m_s": {"300 K": [0.055, 0.54, 5.3, 46], "600 K": [0.05, 0.5, 4.9, 44], "900 K": [0.1, 0.47, 4.5, 41]}, "conductivity_over_relaxation_time_by_axis_1e18_per_ohm_m_s": {"a": {"300 K": [0.073, 0.73, 7.2, 65], "600 K": [0.069, 0.69, 6.8, 62], "900 K": [0.13, 0.65, 6.3, 58]}, "c": {"300 K": [0.017, 0.17, 1.6, 8.6], "600 K": [0.013, 0.13, 1.2, 7.0], "900 K": [0.06, 0.1, 0.91, 5.8]}}, "undoped_seebeck_coefficient_microvolt_per_K": {"600 K": -79, "900 K": -33}, "undoped_seebeck_coefficient_with_scattering_by_density_of_states_microvolt_per_K": {"600 K": -571, "900 K": -386}, "undoped_seebeck_coefficient_by_axis_microvolt_per_K": {"a": {"600 K": 104, "900 K": 116}, "c": {"600 K": -527, "900 K": -401}}, "undoped_conductivity_over_relaxation_time_1e18_per_ohm_m_s": {"600 K": 0.0054, "900 K": 0.1}, "undoped_conductivity_over_relaxation_time_by_axis_1e18_per_ohm_m_s": {"a": {"600 K": 0.0058, "900 K": 0.11}, "c": {"600 K": 0.0047, "900 K": 0.088}}, "undoped_carriers_of_each_sign_per_cm3": {"600 K": 4.1e+16, "900 K": 8.5e+17}, "fermi_level_below_the_valence_band_top_eV": {"300 K": [-0.1, -0.04, 0.04, 0.19], "600 K": [-0.26, -0.14, -0.01, 0.17], "900 K": [-0.42, -0.27, -0.08, 0.15]}, "conductivity_mass_in_electron_masses": {"300 K": [0.52, 0.52, 0.53, 0.61], "600 K": [0.56, 0.56, 0.57, 0.65], "900 K": [0.62, 0.62, 0.62, 0.7]}, "seebeck_mass_in_electron_masses": {"300 K": [1.6, 1.6, 1.6, 2.2], "600 K": [1.8, 1.8, 1.8, 2.0], "900 K": [1.8, 1.8, 1.8, 1.8]}, "highest_power_factor_over_relaxation_time_1e10_W_per_m_K2_s": {"300 K": 19, "600 K": 53, "900 K": 77}, "doping_at_that_power_factor_per_cm3": {"300 K": 1e+21, "600 K": 7e+20, "900 K": 7e+20}, "seebeck_coefficient_at_that_power_factor_microvolt_per_K": {"300 K": 65, "600 K": 133, "900 K": 164}, "with_a_coefficient_of_at_least_100_microvolt_per_K": {"highest_power_factor_over_relaxation_time_1e10_W_per_m_K2_s": {"300 K": 17}, "doping_at_that_power_factor_per_cm3": {"300 K": 3e+20}, "seebeck_coefficient_at_that_power_factor_microvolt_per_K": {"300 K": 101}}, "gap_of_these_bands_eV": 0.72}, "structure": {"origin_choice": 2, "cell": {"a": 6.986, "c": 7.387}, "sites": [["Ag", "2c", 0.25, 0.25, 0.0347], ["Ag", "8j", 0.0283, 0.0283, 0.2982], ["P", "2a", 0.75, 0.25, 0], ["O", "8i", 0.25, 0.5673, 0.8807], ["Te", "2c", 0.25, 0.25, 0.5112]], "relaxed_in": "r²SCAN", "starting_structure": "a calculated one from the Materials Project"}, "ground_state": {"method": "r²SCAN", "program": "dft", "energy_above_hull_meV_per_atom": 0, "magnetic_order": "none"}, "notes_on_the_results": {"notes": ["The undoped crystal's own electrons and holes change the coefficient by 10 μV/K or more up to 10¹⁹ per cm³ at 900 K, and the second set's often at heavier doping and lower temperature too. Those values hang on the gap, and on giving electrons and holes the same relaxation time. r²SCAN usually makes a gap too narrow. HSE06 gives these bands a gap of 1.37 eV.", "The bands have a gap of 0.72 eV, against a gap of 0.73 eV without spin–orbit coupling.", "Within 0.3 eV of their top, the valence bands have maxima at M (one valley, shared by 2 bands) and at Z (one valley, 0.20 eV lower). Valleys with a barrier of under 15 meV between them count as one.", "The undoped values hang on the gap, and the coefficient above all on the assumption that electrons and holes have the same relaxation time. At 600 K they hold only for a perfect crystal, since a real one's defects can outnumber so few carriers. At 300 K the gap is too wide for the sums to give them.", "The highest power factor is sought among the dopings of 10¹⁷ to 10²¹ per cm³ that give the coefficient the carriers' own sign, and leave the Fermi level within 0.5 eV of the gap. At 300 K it is still rising at one of those limits. At 300 K its coefficient is under 100 μV/K in size, so the carriers' own conduction of heat would leave a poor thermoelectric."]}, "run_times": {"this_property": ["r²SCAN+SOC single point with band energies, 5 runs (22 atoms, 54 k-points): from 20 s (bands at 6 k-points) to 2.0 min (bands at 107 k-points) on 16 vCPUs, summing to 6.0 min.", "BoltzTraP2, band interpolation and Boltzmann transport (22 atoms, 6 bands, 307 irreducible k-points): 7 s on 4 vCPUs (AMD EPYC).", "BoltzTraP2, band interpolation and search for valleys (22 atoms, 6 bands, 307 irreducible k-points): 6 s on 4 vCPUs (AMD EPYC).", "Together these used 97 vCPU-minutes."]}}